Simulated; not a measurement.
{"formula": "Rb2HgBr3Cl", "space_group": "Immm", "property": "electric field gradients and quadrupole couplings", "method": {"name": "r²SCAN+rVV10", "program": "dft", "known_error": "These runs use's own PAW data, which differ from the ground state's."}, "notes": ["The gradients are for atoms at rest. Vzz is the tensor's principal value of largest size. A coupling is the size of eQVzz/h, for the isotope's tabulated quadrupole moment Q (Stone, IAEA, INDC(NDS)-0833, 2021). A site's number counts its element's sites in the structure's order.", "Spin–orbit coupling is left out, which can move the gradients at and beside Hg. In our tests it moved some heavy elements' by next to nothing, and Bi's in Bi₂Se₃ by over half.", "We haven't compared a gradient at Hg with measurement, so the known error doesn't cover it.", "The remaining notes are on the crystal's structure and ground state.", "The gap of a halide in r²SCAN+rVV10 is typically 25 to 35% too narrow, by our tests."], "structure": {"cell": {"a": 5.349, "b": 5.484, "c": 16.771}, "sites": [["Rb", "4i", 0, 0, 0.3655], ["Hg", "2a", 0, 0, 0], ["Br", "2d", 0.5, 0, 0.5], ["Br", "4i", 0, 0, 0.1642], ["Cl", "2b", 0, 0.5, 0.5]], "relaxed_in": "r²SCAN+rVV10", "starting_structure": "a calculated one from the Alexandria database"}, "values": {"sites": {"Rb": {"Vzz_1e21_V_per_m2": -0.88, "asymmetry": 0.46, "isotope": "87Rb", "quadrupole_coupling_size_MHz": 2.84, "highest_NQR_line_MHz": 1.47}, "Hg": {"Vzz_1e21_V_per_m2": -7.43, "asymmetry": 0.18, "Vzz_axis": "along c (towards a neighbouring Br)", "isotope": "201Hg", "quadrupole_coupling_size_MHz": 69.6, "highest_NQR_line_MHz": 35.0}, "Br1": {"Vzz_1e21_V_per_m2": 29.7, "asymmetry": 0.13, "isotope": "79Br", "quadrupole_coupling_size_MHz": 222, "highest_NQR_line_MHz": 111}, "Br2": {"Vzz_1e21_V_per_m2": 22.6, "asymmetry": 0.02, "isotope": "79Br", "quadrupole_coupling_size_MHz": 168, "highest_NQR_line_MHz": 84.2}, "Cl": {"Vzz_1e21_V_per_m2": 13.3, "asymmetry": 0.16, "isotope": "35Cl", "quadrupole_coupling_size_MHz": 26.2, "highest_NQR_line_MHz": 13.2}}}, "ground_state": {"method": "r²SCAN+rVV10", "program": "dft", "energy_above_hull_meV_per_atom": 30, "magnetic_order": "none"}, "run_times": {"this_property": ["r²SCAN+rVV10 single point with electric field gradients (7 atoms, 147 k-points): 15 s on 4 vCPUs (Intel Xeon)."]}}